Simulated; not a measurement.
{"formula": "VMnPd6", "space_group": "P4/mmm", "property": "magnetic ground state among collinear orders", "method": {"name": "r²SCAN", "program": "dft", "known_error": "On metals of V to Ni other than oxides and halides in our tests, it told rightly whether a magnet has a net moment or is an antiferromagnet in 82 of 96, made strong magnets' net moments 14% too large on average, and gave moments to 13 of 22 that have no magnetic order. Its competing phases and elements may have used one too. Put on one zero, their energies agreed within 0.13 meV per atom in nine of ten, but about one magnetic run in fifty ended in another state."}, "notes": ["The moments are spins alone, and a site's is that within a sphere whose radius is about 0.4 of its atom's shortest bond.", "r²SCAN can give a metal moments that are too large, or that the real one lacks, and can choose the wrong order."], "caution": "Some of these results are doubtful; see the notes after them.", "values": {"magnetic_order": "antiferromagnetic", "kind_of_order_is_decided_in_this_method": true, "net_moment_μB_per_formula_unit": 0.0, "site_moments_μB": {"V": [1.68, -1.68], "Mn": [4.26, -4.26]}, "list_of_orders": [{"order": "the ground state's order (spins opposed in all of the V–V pairs at 3.87 Å, all of the Mn–Mn pairs at 3.87 Å and all of the Mn–V pairs at 3.90 Å)", "energy_meV_per_magnetic_atom": -22}, {"order": "spins opposed in none of the V–V pairs at 3.87 Å, none of the Mn–Mn pairs at 3.87 Å and half of the Mn–V pairs at 3.90 Å (0.8 μB on V)", "energy_meV_per_magnetic_atom": -2.0}, {"order": "parallel spins on Mn with V opposed (0.7 μB on V)", "energy_meV_per_magnetic_atom": 0}]}, "structure": {"cell": {"a": 3.888, "c": 7.784}, "sites": [["V", "1a", 0, 0, 0], ["Mn", "1b", 0, 0, 0.5], ["Pd", "1c", 0.5, 0.5, 0], ["Pd", "1d", 0.5, 0.5, 0.5], ["Pd", "4i", 0, 0.5, 0.2448]], "relaxed_in": "r²SCAN", "starting_structure": "a calculated one from the Alexandria database"}, "ground_state": {"method": "r²SCAN", "program": "dft", "energy_above_hull_meV_per_atom": 0}, "notes_on_the_results": {"notes": ["By their coarse meshes of k-points, the list's energies can be several meV off.", "Spins are opposed in all of the Mn–Mn pairs at 3.89 Å and in all of the V–V pairs at 3.89 Å. The spins form alternating (112) layers, 2.2 Å apart.", "This is the lowest state found from eight collinear starts. The list's distances and energies, per V or Mn atom, are from rougher runs with fewer k-points, on the structure relaxed from parallel spins. With the two compared states relaxed and with the full k-points, this state lies 25 meV per V or Mn atom below the state whose large Mn spins are parallel. The list leaves out further states, from +5.1 up."]}}